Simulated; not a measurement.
{"formula": "V2O5", "space_group": "Cc", "property": "Seebeck coefficient against doping and temperature", "of": {"carriers": "electrons"}, "method": {"name": "Boltzmann equation at a constant relaxation time, on r²SCAN's bands with spin–orbit coupling", "program": "The DFT code and BoltzTraP2 26.3.1", "known_error": "In our only tests with gaps over 1 eV in r²SCAN, on three oxides and TiCoSb, whose gaps reach 2.2 eV, it fell short of all 14 measured coefficients, typically by a third."}, "notes": ["BoltzTraP2 interpolated the bands from 235 k-points that symmetry leaves distinct, and misses further points near the edges by about 1 meV.", "Each mass is that of one parabolic band with as many electrons and the same conductivity or Seebeck coefficient.", "The values without an axis are for grains of all orientations side by side. In so low a symmetry the axes are the conductivity's principal ones, which are found anew at each doping and temperature.", "While one sign of carrier conducts, the coefficient depends on how the relaxation time changes with energy, and not on its length. The second set of values has scattering in proportion to the density of states, which in doped crystals missed measurements by more, nearly always falling short, and sometimes had the wrong sign.", "The highest power factor is sought among the dopings of 10¹⁷ to 10²¹ per cm³ that give the coefficient the carriers' own sign, and leave the Fermi level within 0.5 eV of the gap.", "Doping only moves the Fermi level in the static crystal's bands, which is crude at 10²¹ per cm³. Phonon drag and polarons are left out, and whether the crystal can be so doped or so heated isn't calculated.", "The remaining notes are on the crystal's structure and ground state.", "The gap in r²SCAN is typically 20 to 30% too narrow, by our tests."], "caution": "Some of these results are doubtful; see the notes after them.", "values": {"net_doping_per_cm3": [1e+18, 1e+19, 1e+20, 1e+21], "seebeck_coefficient_microvolt_per_K": {"300 K": [-565, -368, -182, -59], "600 K": [-662, -464, -270, -103], "900 K": [-714, -516, -319, -135]}, "seebeck_coefficient_with_scattering_by_density_of_states_microvolt_per_K": {"300 K": [-505, -310, -131, -19], "600 K": [-597, -399, -207, -44], "900 K": [-650, -451, -255, -74]}, "seebeck_coefficient_by_axis_microvolt_per_K": {"best conducting": {"300 K": [-568, -370, -186, -63], "600 K": [-667, -469, -276, -109], "900 K": [-720, -522, -325, -141]}, "second": {"300 K": [-558, -361, -175, -46], "600 K": [-647, -449, -255, -87], "900 K": [-697, -499, -302, -119]}, "third": {"300 K": [-563, -366, -181, -55], "600 K": [-657, -459, -266, -98], "900 K": [-708, -509, -313, -128]}}, "conductivity_over_relaxation_time_1e18_per_ohm_m_s": {"300 K": [0.019, 0.19, 1.8, 15], "600 K": [0.016, 0.16, 1.6, 13], "900 K": [0.013, 0.13, 1.3, 11]}, "conductivity_over_relaxation_time_by_axis_1e18_per_ohm_m_s": {"best conducting": {"300 K": [0.035, 0.35, 3.4, 30], "600 K": [0.032, 0.31, 3.1, 27], "900 K": [0.026, 0.26, 2.6, 22]}, "second": {"300 K": [0.014, 0.14, 1.3, 8.8], "600 K": [0.011, 0.11, 1.0, 7.5], "900 K": [0.0082, 0.081, 0.79, 6.0]}, "third": {"300 K": [0.0071, 0.071, 0.68, 5.3], "600 K": [0.006, 0.06, 0.58, 4.6], "900 K": [0.0048, 0.047, 0.46, 3.7]}}, "undoped_seebeck_coefficient_microvolt_per_K": {"900 K": -358}, "undoped_seebeck_coefficient_with_scattering_by_density_of_states_microvolt_per_K": {"900 K": -822}, "undoped_seebeck_coefficient_by_axis_microvolt_per_K": {"best conducting": {"900 K": -535}, "second": {"900 K": -134}, "third": {"900 K": -11}}, "undoped_conductivity_over_relaxation_time_1e18_per_ohm_m_s": {"900 K": 7.3e-05}, "undoped_conductivity_over_relaxation_time_by_axis_1e18_per_ohm_m_s": {"best conducting": {"900 K": 0.00013}, "second": {"900 K": 5.2e-05}, "third": {"900 K": 3.4e-05}}, "undoped_carriers_of_each_sign_per_cm3": {"900 K": 3700000000000000.0}, "fermi_level_above_the_conduction_band_bottom_eV": {"300 K": [-0.1, -0.04, 0.03, 0.18], "600 K": [-0.27, -0.15, -0.02, 0.15], "900 K": [-0.47, -0.29, -0.1, 0.11]}, "conductivity_mass_in_electron_masses": {"300 K": [1.5, 1.5, 1.6, 1.9], "600 K": [1.7, 1.8, 1.8, 2.2], "900 K": [2.2, 2.2, 2.2, 2.7]}, "seebeck_mass_in_electron_masses": {"300 K": [1.7, 1.7, 1.8, 2.0], "600 K": [1.8, 1.8, 1.9, 1.9], "900 K": [1.8, 1.8, 1.8, 1.8]}, "highest_power_factor_over_relaxation_time_1e10_W_per_m_K2_s": {"300 K": 6.4, "600 K": 16, "900 K": 21}, "doping_at_that_power_factor_per_cm3": {"300 K": 2e+20, "600 K": 5e+20, "900 K": 6e+20}, "seebeck_coefficient_at_that_power_factor_microvolt_per_K": {"300 K": -129, "600 K": -153, "900 K": -176}, "gap_of_these_bands_eV": 1.9}, "structure": {"cell": {"a": 7.603, "b": 7.31, "c": 7.568, "beta": 116.41}, "sites": [["V", "4a", 0, 0.1266, 0], ["V", "4a", 0.2024, 0.2708, 0.7061], ["O", "4a", 0.1191, 0.2632, 0.9038], ["O", "4a", 0.1623, -0.0197, 0.1732], ["O", "4a", 0.3306, 0.5039, 0.3222], ["O", "4a", 0.3906, 0.245, 0.6119], ["O", "4a", 0.5167, 0.1575, 0.0203]], "relaxed_in": "r²SCAN", "starting_structure": "a calculated one from the Open Quantum Materials Database"}, "ground_state": {"method": "r²SCAN", "program": "dft", "energy_above_hull_meV_per_atom": 15, "magnetic_order": "none"}, "notes_on_the_results": {"notes": ["The bands have a gap of 1.90 eV, against a gap of 1.90 eV without spin–orbit coupling.", "Within 0.3 eV of their bottom, the conduction bands have minima at Γ (one valley).", "The undoped values hang on the gap, and the coefficient above all on the assumption that electrons and holes have the same relaxation time. At 900 K they hold only for a perfect crystal, since a real one's defects can outnumber so few carriers. At 900 K the coefficient can be tens of μV/K off, since the sums count no state over 18 kT from the Fermi level. At 300 and 600 K the gap is too wide for the sums to give them.", "The remaining notes are on the crystal's structure and ground state.", "The crystal lies 15 meV per atom above another structure of this formula, one from our own calculations in space group P4/n."]}, "run_times": {"this_property": ["r²SCAN+SOC single point with band energies, 2 runs (14 atoms, 63 k-points): 24 s (bands at 70 k-points) and 51 s (bands at 205 k-points) on 16 vCPUs (AMD EPYC).", "BoltzTraP2, band interpolation and Boltzmann transport (14 atoms, 22 bands, 235 irreducible k-points): 7 s on 4 vCPUs (AMD EPYC).", "BoltzTraP2, band interpolation and search for valleys (14 atoms, 22 bands, 235 irreducible k-points): 4 s on 4 vCPUs (AMD EPYC).", "Together these used 21 vCPU-minutes."]}}